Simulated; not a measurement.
{"formula": "MgPdTe", "space_group": "Pnma", "property": "plasma frequency and Fermi velocity", "method": {"name": "r²SCAN", "program": "The DFT code and BoltzTraP2 26.3.1", "known_error": "In our tests on 28 metals, its plasma frequencies missed the measured ones by 13% in the median and were mostly too high, most of all in the magnets Fe and FeSn, at 1.7 and 2.6 times the measured."}, "notes": ["BoltzTraP2 interpolated the bands from 6405 irreducible k-points. The sums over the Fermi surface are at 300 K, without spin–orbit coupling. The plasma frequency is Drude's, unscreened. All electrons are taken to have one mean free path λ, which isn't calculated. Correlations that make electrons heavier are left out."], "caution": "Some of these results are doubtful; see the notes after them.", "values": {"plasma_frequency_eV": 0.54, "rms_fermi_velocity_1e5_m_per_s": 3.7, "resistivity_times_mean_free_path_1e-16_ohm_m2": 654, "lowest_plasma_frequency_eV": 0.37, "highest_plasma_frequency_eV": 0.66, "resistivity_times_mean_free_path_along_best_axis_1e-16_ohm_m2": 434, "resistivity_times_mean_free_path_along_worst_axis_1e-16_ohm_m2": null}, "structure": {"cell": {"a": 9.044, "b": 4.411, "c": 6.426}, "sites": [["Mg", "4c", 0.1342, 0.25, 0.2563], ["Pd", "4c", 0.3912, 0.25, 0.4788], ["Te", "4c", 0.1301, 0.25, 0.716]], "relaxed_in": "r²SCAN", "starting_structure": "a calculated one from the Alexandria database"}, "ground_state": {"method": "r²SCAN", "program": "dft", "energy_above_hull_meV_per_atom": 97, "magnetic_order": "none"}, "notes_on_the_results": {"notes": ["The plasma frequency is 0.66 eV along b, 0.56 along c and 0.37 along a, with a root mean square of 0.54. On their own k-mesh, these sums have 0.018 states per eV and atom at the Fermi level.", "The resistivity times λ is 434 × 10⁻¹⁶ Ω m² along b, 627 along c and 1500 along a, with a harmonic mean of 654. A product of over 999 isn't given as a value, since it is only rough, and the k-mesh's noise can make it far too low.", "In this method it has few carriers, whose number rests on a slight overlap of the bands, so these figures are only rough.", "The remaining notes are on the crystal's structure and ground state.", "Another structure of this formula, one from OQMD in space group F-43m, lies 59 meV per atom below the crystal.", "The ground state's bands, in r²SCAN, touch or overlap only slightly, and that functional can close a real gap."]}, "run_times": {"this_property": ["r²SCAN single point with band energies, 16 runs (12 atoms, 200 k-points): from 13 s (bands at 320 k-points) to 93 s (bands at 1,229 k-points) on 16 vCPUs, summing to 13 min.", "BoltzTraP2, band interpolation and Boltzmann transport, 5 runs (12 atoms, 4 bands): from 3 s (69 irreducible k-points) to 37 s (2,458 irreducible k-points) on 4 vCPUs (AMD EPYC), summing to 51 s.", "BoltzTraP2, band interpolation and Boltzmann transport (12 atoms, 4 bands, 6,405 irreducible k-points): 2.7 min on 32 vCPUs (AMD EPYC).", "Together these used 4.9 vCPU-hours."]}}